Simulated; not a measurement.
{"formula": "Ba2MoO4", "space_group": "Immm", "property": "magnetic ground state among collinear orders", "method": {"name": "r²SCAN+U (U = 2.7 eV on Mo)", "program": "dft", "known_error": "On oxides and halides with a U in our tests, it told rightly whether a magnet has a net moment or is an antiferromagnet in 158 of 184, missed measured ordered moments by 0.3 μB on average, and gave an order to 10 of 11 that really have none. Its competing phases and elements may have used one too. Put on one zero, their energies agreed within 0.13 meV per atom in nine of ten, but about one magnetic run in fifty ended in another state."}, "notes": ["The moments are spins alone, and a site's is that within a sphere whose radius is about 0.4 of its atom's shortest bond. That holds only a third to three quarters of a 4d or 5d ion's spin.", "A label such as O1 counts that element's sites, in the structure's order.", "With a U, an order of the d orbitals can distort a crystal far more than it really does."], "caution": "Some of these results are doubtful; see the notes after them.", "values": {"magnetic_order": "antiferromagnetic", "kind_of_order_is_decided_in_this_method": false, "net_moment_μB_per_formula_unit": 0.0, "site_moments_μB": {"Mo": [1.08, -1.08], "O1": [0.1, -0.1]}, "list_of_orders": [{"order": "the ground state's order (spins opposed in half of the Mo–Mo pairs at 4.05 Å and half at 7.35 Å)", "energy_meV_per_magnetic_atom": -4.4}, {"order": "spins opposed in none of the Mo–Mo pairs at 4.05 Å and all at 7.35 Å", "energy_meV_per_magnetic_atom": -1.6}, {"order": "spins opposed in none of the Mo–Mo pairs at 4.05 Å and half at 7.35 Å", "energy_meV_per_magnetic_atom": -0.8}, {"order": "parallel spins", "energy_meV_per_magnetic_atom": 0}, {"order": "spins opposed in all of the Mo–Mo pairs at 4.05 Å and half at 7.35 Å", "energy_meV_per_magnetic_atom": 105}]}, "structure": {"cell": {"a": 3.971, "b": 4.116, "c": 13.548}, "sites": [["Ba", "4i", 0, 0, 0.3523], ["Mo", "2a", 0, 0, 0], ["O", "2b", 0, 0.5, 0.5], ["O", "2d", 0.5, 0, 0.5], ["O", "4i", 0, 0, 0.155]], "relaxed_in": "r²SCAN+U (U = 2.7 eV on Mo)", "starting_structure": "a calculated one, made by putting other elements into a structure from the Materials Project or the Crystallography Open Database and relaxing it with the learned potential PET-OMat"}, "ground_state": {"method": "r²SCAN+U", "program": "dft", "energy_above_hull_meV_per_atom": 14}, "notes_on_the_results": {"notes": ["By their coarse meshes of k-points, the list's energies can be several meV off.", "The crystal's relaxation began in space group I4/mmm with 7 atoms in the primitive cell, and didn't keep that symmetry.", "The crystal lies 14 meV per atom above another structure of this formula, one from Alexandria in space group Immm too but with its atoms arranged differently.", "The magnetic order is undecided, since the states that were compared may fill their orbitals differently. The values are for the one that ends lowest. Spins are parallel out to 3.97 Å, and opposed in all of the Mo–Mo pairs at 4.12 Å and in all at 5.72 Å. The spins form alternating (0 1 −1) layers, 3.9 Å apart. In the usual tetragonal axes of the undistorted crystal, they are (101) layers. The pairs that O bridges at over 140° are Mo–O–Mo at 3.97 Å (180°), all parallel; and Mo–O–Mo at 4.12 Å (180°), all opposed.", "This is the lowest state found from nine collinear starts. The list's distances and energies, per Mo, are from rougher runs with fewer k-points, on the structure relaxed from parallel spins. With the two compared states relaxed and with the full k-points, this state lies 47 meV per Mo below parallel spins. The list leaves out further states, from +15.3 up.", "This order ends lower than in the list, after a relaxation that strains the crystal by up to 1.9%.", "This order drops a symmetry axis through the Mo ions, whose partly filled d level can then take a filling of its orbitals that parallel spins may have missed. So its difference from parallel spins may not be a coupling of the spins, and the order is in doubt.", "The electrons with a U may settle in several states, and this is the lowest that a search found in this cell. The orbitals with a U have less symmetry than the starting structure, and the atoms were free to follow.", "The crystal comes out as a metal with its U, which suits insulators: a U favours moments, and an order of charges or orbitals that would open a gap can be missed."]}}